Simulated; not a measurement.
{"material": "amorphous Ga₀.₈Nd₀.₂O₁.₅ on monolayer WSe₂", "family": "amorphous insulators on monolayer channels", "design": {"channel": "WSe2", "host": "Ga", "guest": "Nd", "share": 0.2, "nitrogen": 0}, "what": "one periodic stack of amorphous Ga₀.₈Nd₀.₂O₁.₅ and monolayer WSe₂, with two interfaces", "formula": "Ga43Nd11W12H8O85Se24", "method": "A stack is periodic, with one perfect trigonal prismatic sheet of 12 formula units between the two faces of a film of the insulator. The film was melted and quenched alone by the learned potential PET-MAD, with every mass set to 25 u, and four hydrogens on each face, which extra anions balance (two H₂O in an oxide). Restraints kept it within 21 Å, the anions apart, and each hydrogen on an anion near its face. That potential, with D3's dispersion, laid the sheet on the film and set the stack's height. Then r²SCAN+rVV10 relaxed its atoms for up to about eight steps at Γ, and r²SCAN at one other k-point lined up the sheet and the film's middle by the potentials at their atoms. The insulator's edges are medians over 6 cells of the glass alone, which PET-MAD quenched and r²SCAN relaxed. They are from PBE0 with 1/ε∞ of exact exchange, in one snapshot of PET-MAD's zero-point and 300 K vibrations. The sheet is cut from the 2H crystal, as r²SCAN+rVV10 relaxes that. Its edges are the free sheet's in HSE06, each moved as spin–orbit coupling moves r²SCAN's. The code is our DFT code, but for the crystal, the spin–orbit shifts and the glass's ε∞, which are VASP's.", "check_against_measurements": {"summary": "This method failed its check, against 20 barriers for holes by photoemission on MoS₂ and WS₂ of one or more layers. A change of insulator was 1.31 eV off (root mean square), where 0.5 was allowed and predicting no change gives 1.28. The values were 1.0 eV off, and the worst, one each of TiO₂ and ZnO, 2.5 eV. Three changes of channel on silica were 0.95 eV off, against 0.57. Six conduction edges by internal photoemission were from 0.4 eV too low to 1.4 eV too high. These figures are from before hydrogen was tethered to the anions in the melt. The channel's gap, which the barrier for electrons subtracts, is unchecked, as are the density, the permittivity and the bonds.", "properties": {}}, "known_limit": "Where our DFT code holds a lanthanide's 4f shell in the core, it uses pslibrary's PAW files with an added f projector. That projector was set by agreement with VASP, so a repeat in VASP isn't wholly independent.", "caveats": ["The barriers rest on the dipoles of the film's faces, which the potential and the assumed amount of hydrogen set, and the standard errors leave that out. The potential feels no long-range field, and nothing keeps a film unpolarised. So a stack's barriers are for the film's middle, between faces whose own can differ by 2 eV. An insulator that is grown on a sheet may meet it quite differently, and its screening of the sheet's gap isn't included.", "A stack has a gap if r²SCAN gives it over 0.3 eV at its one k-point. The others are averaged in, and the mean is unsound if they are the majority.", "The learned potential treated Nd as La. DFT has Nd with its 4f shell in the core, so the edges leave out any 4f levels.", "By our own rule, a cell is partly crystallised if its cations' strongest Bragg peak is over half a perfect crystal's. Glassy ones have 0.15 to 0.4 of it, and some lie between.", "The hybrid's gaps of these glasses can miss those of real films by about 2 eV either way. Silica's is 9.9 eV against a measured 8.9 (Afanas'ev and Stesmans, 2000).", "The quick quench leaves defects in some films, such as molecules of water, or silicon with under four anions."], "this_stack": {"electron_barrier_ev": 0.241, "hole_barrier_ev": 3.017, "r2scan_gap_at_one_k_point_ev": 2.145}, "mean_of_all_stacks": {"electron_barrier_ev": 0.267, "hole_barrier_ev": 2.991, "percent_with_a_gap": 100.0}, "partly_crystallised": false, "strongest_bragg_peak_of_the_cations": 0.256, "closest_pair_across_without_hydrogen": {"atoms": "Se–O", "angstrom": 2.92}, "hydrogens_on_no_anion": 0, "oxygens_with_two_or_more_hydrogens": 1, "quench_ps": 15.3, "structure_from_learned_potential": {"lattice_angstrom": [[11.424, 0.0, 0.0], [-5.712, 9.894, 0.0], [0.0, 0.0, 25.567]], "sites_fractional": [["W", 0.152, 0.663, 0.0608], ["Se", 0.8173, 0.3292, 0.9973], ["Se", 0.8191, 0.3291, 0.1273], ["W", 0.3182, 0.9964, 0.0613], ["Se", 0.9844, 0.6625, 0.9966], ["Se", 0.9874, 0.6628, 0.1272], ["W", 0.1524, 0.163, 0.0612], ["Se", 0.8204, 0.8277, 0.9977], ["Se", 0.8198, 0.8304, 0.1272], ["W", 0.3198, 0.4976, 0.0609], ["Se", 0.9861, 0.1639, 0.9963], ["Se", 0.9863, 0.164, 0.1264], ["W", 0.4857, 0.8295, 0.0612], ["Se", 0.1525, 0.4964, 0.9957], ["Se", 0.1522, 0.4967, 0.1255], ["W", 0.4849, 0.3303, 0.062], ["Se", 0.1514, 0.9955, 0.9962], ["Se", 0.1534, 0.9975, 0.1268], ["W", 0.6524, 0.6628, 0.0624], ["Se", 0.3195, 0.33, 0.9961], ["Se", 0.3179, 0.3311, 0.1263], ["W", 0.8209, 0.9965, 0.0613], ["Se", 0.4878, 0.664, 0.9963], ["Se", 0.485, 0.6638, 0.1265], ["W", 0.6522, 0.1638, 0.062], ["Se", 0.3195, 0.8302, 0.9961], ["Se", 0.3188, 0.8294, 0.1258], ["W", 0.8189, 0.4961, 0.0625], ["Se", 0.4858, 0.1638, 0.9966], ["Se", 0.4844, 0.1639, 0.126], ["W", 0.9869, 0.8295, 0.0623], ["Se", 0.6515, 0.4956, 0.9981], ["Se", 0.6519, 0.4962, 0.1276], ["W", 0.9851, 0.33, 0.0613], ["Se", 0.6532, 0.9972, 0.9969], ["Se", 0.654, 0.9962, 0.1255], ["Ga", 0.7665, 0.4518, 0.3078], ["Ga", 0.2176, 0.6468, 0.6241], ["O", 0.3437, 0.6372, 0.4546], ["O", 0.7294, 0.345, 0.37], ["O", 0.5554, 0.4968, 0.5144], ["O", 0.8605, 0.2013, 0.3976], ["O", 0.1404, 0.2739, 0.366], ["Nd", 0.9298, 0.9488, 0.6616], ["O", 0.595, 0.9211, 0.3904], ["O", 0.2701, 0.5578, 0.2365], ["Ga", 0.6545, 0.9338, 0.3219], ["O", 0.3068, 0.4427, 0.8553], ["O", 0.6495, 0.5186, 0.3252], ["O", 0.8084, 0.2348, 0.6375], ["O", 0.6889, 0.1075, 0.3044], ["Nd", 0.8947, 0.7979, 0.3398], ["O", 0.8954, 0.3896, 0.2858], ["O", 0.6539, 0.3216, 0.8459], ["O", 0.3953, 0.2923, 0.3445], ["Nd", 0.0689, 0.3571, 0.8595], ["Nd", 0.9991, 0.3032, 0.6936], ["O", 0.4814, 0.6578, 0.6509], ["O", 0.5492, 0.5636, 0.8023], ["Ga", 0.5068, 0.9809, 0.6042], ["Ga", 0.6807, 0.8726, 0.5465], ["O", 0.0728, 0.1975, 0.457], ["O", 0.6623, 0.0352, 0.836], ["O", 0.7262, 0.455, 0.6232], ["O", 0.4461, 0.3996, 0.6554], ["O", 0.2695, 0.1886, 0.5386], ["O", 0.7539, 0.9684, 0.4826], ["O", 0.8655, 0.719, 0.6198], ["Ga", 0.4835, 0.0622, 0.7127], ["O", 0.1162, 0.7425, 0.4308], ["Nd", 0.6265, 0.4453, 0.4204], ["Ga", 0.2841, 0.0062, 0.7905], ["O", 0.9892, 0.7606, 0.7124], ["O", 0.1926, 0.4775, 0.6426], ["Ga", 0.0381, 0.3149, 0.4164], ["Nd", 0.31, 0.1628, 0.623], ["O", 0.792, 0.793, 0.5261], ["Ga", 0.0123, 0.4749, 0.5217], ["O", 0.8419, 0.277, 0.7859], ["O", 0.9093, 0.467, 0.7002], ["O", 0.6132, 0.311, 0.2652], ["O", 0.1848, 0.7207, 0.274], ["O", 0.6956, 0.8188, 0.7299], ["O", 0.8778, 0.2952, 0.5255], ["O", 0.8213, 0.6698, 0.4289], ["Ga", 0.8674, 0.5895, 0.6697], ["Ga", 0.385, 0.5601, 0.7993], ["O", 0.3253, 0.7682, 0.3767], ["Nd", 0.8397, 0.0002, 0.7966], ["O", 0.4049, 0.5727, 0.3509], ["O", 0.9387, 0.9308, 0.4203], ["O", 0.844, 0.7867, 0.8035], ["Nd", 0.0238, 0.0421, 0.5175], ["O", 0.7156, 0.5587, 0.8885], ["Ga", 0.4681, 0.7374, 0.3985], ["Ga", 0.6808, 0.2846, 0.6385], ["O", 0.511, 0.1424, 0.6117], ["Ga", 0.5452, 0.3871, 0.7132], ["Ga", 0.35, 0.7411, 0.5216], ["Ga", 0.9275, 0.4652, 0.7704], ["O", 0.5957, 0.6898, 0.4289], ["Ga", 0.3197, 0.3932, 0.3737], ["O", 0.0764, 0.8521, 0.5136], ["O", 0.1081, 0.2214, 0.791], ["O", 0.5953, 0.2525, 0.7047], ["O", 0.4697, 0.5079, 0.2487], ["O", 0.4824, 0.8125, 0.2876], ["Nd", 0.473, 0.3685, 0.8564], ["O", 0.4107, 0.2922, 0.7627], ["Ga", 0.4701, 0.5761, 0.482], ["Ga", 0.2325, 0.9107, 0.4647], ["O", 0.2316, 0.0671, 0.4415], ["O", 0.1647, 0.1983, 0.6797], ["Ga", 0.505, 0.3851, 0.2855], ["Ga", 0.5557, 0.1292, 0.2714], ["O", 0.7629, 0.8687, 0.3091], ["Ga", 0.1271, 0.1022, 0.8396], ["O", 0.0976, 0.9766, 0.7863], ["Ga", 0.5933, 0.8257, 0.6761], ["Ga", 0.2354, 0.6926, 0.7661], ["Nd", 0.6525, 0.0952, 0.4562], ["O", 0.0678, 0.4659, 0.4548], ["O", 0.1854, 0.5963, 0.549], ["O", 0.8993, 0.5863, 0.8066], ["O", 0.3955, 0.7206, 0.7912], ["O", 0.934, 0.5871, 0.526], ["O", 0.7433, 0.8746, 0.8883], ["Nd", 0.6361, 0.596, 0.5935], ["Ga", 0.332, 0.8357, 0.3111], ["O", 0.9222, 0.6212, 0.3099], ["Ga", 0.3657, 0.2311, 0.4779], ["Ga", 0.4094, 0.6223, 0.2817], ["O", 0.71, 0.8616, 0.6188], ["Ga", 0.9608, 0.6963, 0.4696], ["O", 0.1201, 0.0174, 0.339], ["O", 0.1848, 0.8119, 0.7962], ["O", 0.5459, 0.9626, 0.6758], ["Ga", 0.8325, 0.1685, 0.5763], ["O", 0.1267, 0.928, 0.621], ["O", 0.2482, 0.7368, 0.6948], ["Ga", 0.0133, 0.7514, 0.5773], ["O", 0.9483, 0.1053, 0.5907], ["O", 0.4794, 0.0655, 0.785], ["Ga", 0.2431, 0.268, 0.7431], ["O", 0.337, 0.2139, 0.2517], ["O", 0.888, 0.0828, 0.7142], ["O", 0.9378, 0.4365, 0.8885], ["O", 0.3815, 0.3949, 0.4413], ["Ga", 0.8161, 0.4808, 0.8672], ["O", 0.991, 0.1003, 0.876], ["O", 0.2989, 0.0061, 0.709], ["Ga", 0.158, 0.833, 0.6777], ["O", 0.5058, 0.0227, 0.214], ["Ga", 0.0485, 0.5631, 0.3032], ["Ga", 0.0947, 0.097, 0.4002], ["O", 0.7016, 0.5556, 0.7151], ["O", 0.3009, 0.4544, 0.7384], ["O", 0.6494, 0.0276, 0.558], ["O", 0.1007, 0.4995, 0.3588], ["Ga", 0.9994, 0.778, 0.7858], ["O", 0.0652, 0.6698, 0.627], ["O", 0.1061, 0.5106, 0.7822], ["O", 0.298, 0.1265, 0.8484], ["Ga", 0.8215, 0.2642, 0.3393], ["Ga", 0.6611, 0.1878, 0.8106], ["O", 0.3907, 0.0249, 0.3115], ["Ga", 0.1804, 0.6207, 0.4127], ["O", 0.5052, 0.7204, 0.533], ["O", 0.3799, 0.9025, 0.4868], ["Ga", 0.3491, 0.4935, 0.6694], ["O", 0.5233, 0.2323, 0.4628], ["Ga", 0.2899, 0.1142, 0.315], ["Ga", 0.7701, 0.8172, 0.4541], ["O", 0.359, 0.8161, 0.5915], ["Ga", 0.697, 0.6747, 0.7636], ["H", 0.4013, 0.4632, 0.2219], ["H", 0.2375, 0.6223, 0.2367], ["H", 0.5055, 0.9406, 0.2234], ["H", 0.3425, 0.1726, 0.2195], ["H", 0.7494, 0.646, 0.8716], ["H", 0.5709, 0.9611, 0.8306], ["H", 0.685, 0.9044, 0.9033], ["H", 0.8347, 0.9454, 0.8987]]}, "structure_after_r2scan": {"lattice_angstrom": [[11.424, 0.0, 0.0], [-5.712, 9.894, 0.0], [0.0, 0.0, 25.567]], "sites_fractional": [["W", 0.0939, 0.6045, 0.0577], ["Se", 0.7594, 0.2704, 0.9924], ["Se", 0.7597, 0.2708, 0.1239], ["W", 0.2597, 0.9373, 0.0578], ["Se", 0.9269, 0.6045, 0.9929], ["Se", 0.927, 0.6034, 0.1234], ["W", 0.093, 0.1044, 0.0581], ["Se", 0.7606, 0.7699, 0.9927], ["Se", 0.7597, 0.7702, 0.1236], ["W", 0.2607, 0.4379, 0.0579], ["Se", 0.9261, 0.1041, 0.9932], ["Se", 0.9259, 0.1041, 0.1234], ["W", 0.4258, 0.7701, 0.0576], ["Se", 0.0942, 0.437, 0.9925], ["Se", 0.0935, 0.4378, 0.1232], ["W", 0.4244, 0.2697, 0.0581], ["Se", 0.0927, 0.9375, 0.9926], ["Se", 0.0936, 0.9378, 0.1234], ["W", 0.5934, 0.6042, 0.0577], ["Se", 0.2591, 0.2707, 0.9923], ["Se", 0.2591, 0.2713, 0.1236], ["W", 0.7603, 0.9364, 0.0579], ["Se", 0.4271, 0.6043, 0.9921], ["Se", 0.4275, 0.6048, 0.123], ["W", 0.5934, 0.1051, 0.0583], ["Se", 0.2597, 0.771, 0.9921], ["Se", 0.2603, 0.7709, 0.1234], ["W", 0.76, 0.4366, 0.0579], ["Se", 0.4266, 0.1043, 0.9926], ["Se", 0.4254, 0.1044, 0.1231], ["W", 0.9265, 0.7704, 0.0583], ["Se", 0.5904, 0.4346, 0.9933], ["Se", 0.5928, 0.437, 0.1232], ["W", 0.9258, 0.2709, 0.058], ["Se", 0.5933, 0.9382, 0.993], ["Se", 0.5936, 0.9366, 0.1225], ["Ga", 0.7737, 0.4659, 0.309], ["Ga", 0.2435, 0.6706, 0.6259], ["O", 0.363, 0.6475, 0.4567], ["O", 0.7492, 0.3683, 0.373], ["O", 0.5774, 0.5134, 0.5157], ["O", 0.8678, 0.2152, 0.4037], ["O", 0.1468, 0.2806, 0.3744], ["Nd", 0.9198, 0.9451, 0.6574], ["O", 0.6002, 0.9303, 0.3917], ["O", 0.2805, 0.5726, 0.2387], ["Ga", 0.6701, 0.949, 0.3247], ["O", 0.3204, 0.4526, 0.8543], ["O", 0.6489, 0.5221, 0.3295], ["O", 0.8387, 0.2548, 0.639], ["O", 0.7074, 0.1257, 0.3108], ["Nd", 0.9125, 0.8144, 0.3449], ["O", 0.9022, 0.4052, 0.2865], ["O", 0.6758, 0.3409, 0.832], ["O", 0.3969, 0.2949, 0.3466], ["Nd", 0.0854, 0.3773, 0.8544], ["Nd", 0.0224, 0.3224, 0.6975], ["O", 0.4794, 0.6606, 0.6493], ["O", 0.5705, 0.5943, 0.811], ["Ga", 0.5254, 0.9985, 0.6063], ["Ga", 0.6987, 0.8899, 0.5478], ["O", 0.0835, 0.1965, 0.465], ["O", 0.6824, 0.063, 0.8053], ["O", 0.7019, 0.4422, 0.6447], ["O", 0.4651, 0.4195, 0.6487], ["O", 0.2912, 0.1936, 0.5399], ["O", 0.7517, 0.9694, 0.4816], ["O", 0.8647, 0.7066, 0.6205], ["Ga", 0.4763, 0.0542, 0.7137], ["O", 0.1322, 0.7499, 0.4308], ["Nd", 0.6413, 0.4602, 0.4212], ["Ga", 0.2909, 0.0161, 0.8046], ["O", 0.0034, 0.7866, 0.7124], ["O", 0.1965, 0.4965, 0.6459], ["Ga", 0.042, 0.3092, 0.4283], ["Nd", 0.3184, 0.1759, 0.6256], ["O", 0.8169, 0.8133, 0.5295], ["Ga", 0.038, 0.4923, 0.524], ["O", 0.8911, 0.3127, 0.7803], ["O", 0.9359, 0.4983, 0.6998], ["O", 0.6213, 0.322, 0.2686], ["O", 0.1953, 0.7394, 0.2756], ["O", 0.708, 0.8347, 0.7288], ["O", 0.9063, 0.3132, 0.5266], ["O", 0.837, 0.6756, 0.4294], ["Ga", 0.8691, 0.6062, 0.678], ["Ga", 0.4047, 0.5856, 0.8037], ["O", 0.3366, 0.7692, 0.3763], ["Nd", 0.8627, 0.0223, 0.7929], ["O", 0.4108, 0.5771, 0.3533], ["O", 0.9555, 0.9377, 0.4258], ["O", 0.8627, 0.8146, 0.8048], ["Nd", 0.0508, 0.0421, 0.525], ["O", 0.7222, 0.5542, 0.891], ["Ga", 0.4822, 0.7449, 0.3998], ["Ga", 0.7, 0.2831, 0.6499], ["O", 0.5276, 0.1574, 0.6222], ["Ga", 0.5755, 0.4131, 0.7036], ["Ga", 0.3719, 0.7536, 0.5223], ["Ga", 0.9653, 0.5017, 0.7696], ["O", 0.6135, 0.6992, 0.4294], ["Ga", 0.3278, 0.3989, 0.3774], ["O", 0.0926, 0.8579, 0.5124], ["O", 0.1322, 0.2461, 0.7864], ["O", 0.6303, 0.2396, 0.7197], ["O", 0.4724, 0.5117, 0.2514], ["O", 0.4985, 0.8235, 0.2895], ["Nd", 0.499, 0.387, 0.85], ["O", 0.4465, 0.3188, 0.7565], ["Ga", 0.4871, 0.5869, 0.4828], ["Ga", 0.2491, 0.9174, 0.4648], ["O", 0.2501, 0.0757, 0.443], ["O", 0.2098, 0.2687, 0.677], ["Ga", 0.508, 0.3894, 0.2884], ["Ga", 0.5739, 0.1435, 0.2764], ["O", 0.7796, 0.8838, 0.3155], ["Ga", 0.1467, 0.1371, 0.8396], ["O", 0.118, 0.998, 0.792], ["Ga", 0.5901, 0.8246, 0.6776], ["Ga", 0.264, 0.7229, 0.7695], ["Nd", 0.6554, 0.097, 0.4555], ["O", 0.0909, 0.4763, 0.4568], ["O", 0.2089, 0.6117, 0.5506], ["O", 0.9176, 0.608, 0.8063], ["O", 0.4222, 0.7502, 0.796], ["O", 0.9517, 0.5975, 0.5279], ["O", 0.7473, 0.9123, 0.882], ["Nd", 0.6365, 0.6102, 0.5947], ["Ga", 0.3472, 0.8464, 0.312], ["O", 0.9255, 0.6388, 0.3075], ["Ga", 0.3861, 0.2388, 0.4792], ["Ga", 0.4188, 0.6315, 0.2841], ["O", 0.7084, 0.858, 0.6195], ["Ga", 0.977, 0.7025, 0.4696], ["O", 0.1291, 0.0232, 0.343], ["O", 0.1916, 0.8238, 0.8003], ["O", 0.5573, 0.9692, 0.6774], ["Ga", 0.8518, 0.1847, 0.5761], ["O", 0.1068, 0.9579, 0.6127], ["O", 0.2666, 0.7586, 0.6987], ["Ga", 0.0183, 0.7641, 0.5772], ["O", 0.9444, 0.0962, 0.588], ["O", 0.4566, 0.0509, 0.7848], ["Ga", 0.2796, 0.3046, 0.7444], ["O", 0.3437, 0.2146, 0.2539], ["O", 0.9239, 0.0986, 0.7117], ["O", 0.9479, 0.4459, 0.8879], ["O", 0.4006, 0.4033, 0.4432], ["Ga", 0.8296, 0.4895, 0.8636], ["O", 0.0046, 0.1369, 0.871], ["O", 0.308, 0.0221, 0.6918], ["Ga", 0.1701, 0.848, 0.6777], ["O", 0.5264, 0.0422, 0.2178], ["Ga", 0.0539, 0.5822, 0.3026], ["Ga", 0.1095, 0.1039, 0.4061], ["O", 0.7191, 0.582, 0.7219], ["O", 0.34, 0.4897, 0.7402], ["O", 0.6668, 0.0475, 0.5593], ["O", 0.096, 0.5106, 0.3579], ["Ga", 0.0127, 0.7992, 0.787], ["O", 0.1088, 0.7193, 0.624], ["O", 0.1386, 0.54, 0.7838], ["O", 0.3142, 0.1572, 0.8531], ["Ga", 0.845, 0.2901, 0.3443], ["Ga", 0.6976, 0.2281, 0.7878], ["O", 0.4058, 0.035, 0.3157], ["Ga", 0.1903, 0.6248, 0.411], ["O", 0.5255, 0.7294, 0.5352], ["O", 0.4004, 0.9143, 0.486], ["Ga", 0.3474, 0.4897, 0.6673], ["O", 0.5449, 0.245, 0.4623], ["Ga", 0.2984, 0.1173, 0.3176], ["Ga", 0.7849, 0.8288, 0.4574], ["O", 0.3841, 0.8332, 0.5912], ["Ga", 0.7098, 0.6995, 0.7688], ["H", 0.4051, 0.4709, 0.224], ["H", 0.2491, 0.638, 0.2388], ["H", 0.5307, 0.9613, 0.2249], ["H", 0.356, 0.1744, 0.2226], ["H", 0.752, 0.6463, 0.8803], ["H", 0.5871, 0.9936, 0.8064], ["H", 0.6778, 0.9295, 0.8949], ["H", 0.8308, 0.9816, 0.8984]]}, "definitions": "The barrier for holes is the channel's valence edge less the insulator's, and that for electrons is the insulator's conduction edge less the channel's. By our own rule, the glass's valence edge passes over one filled level for every 20 anions, which in oxides usually puts it 0.2 to 0.7 eV under the highest, and with nitrogen can put it further. Its conduction edge passes over up to as many empty levels that are spread over fewer than ten atoms.", "run_times": ["r²SCAN and HSE06 on the channel in our DFT code, 2 runs (3 to 12 atoms): 24 to 45 s each on 16 vCPUs (AMD EPYC, Intel Xeon).", "melt, quench and vibrations of the glass with PET-MAD, 6 runs (115 atoms): 2,088 to 3,039 s each on 4 vCPUs (AMD EPYC).", "r²SCAN relaxation of the glass in our DFT code, 6 runs (115 atoms): 258 to 354 s each on 16 vCPUs (AMD EPYC, Intel Xeon).", "levels of the glass in our DFT code, once with HSE06 and twice with dielectric-dependent PBE0, 6 runs (115 atoms): 352 to 759 s each on 16 vCPUs (AMD EPYC, Intel Xeon).", "melt and quench of the film with PET-MAD, 16 runs (147 atoms): 2,520 to 6,154 s each on 4 vCPUs (AMD EPYC).", "relaxation of the sheet on the film with PET-MAD and D3, 16 runs (183 atoms): 361 to 1,221 s each on 4 vCPUs (AMD EPYC, Intel Xeon).", "r²SCAN+rVV10 relaxation of the stack in our DFT code, 16 runs (183 atoms): 110 to 322 s each on 16 vCPUs (AMD EPYC, Intel Xeon)."]}